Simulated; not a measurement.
{"formula": "LiPbPuCl6", "space_group": "P-31c", "property": "magnetic ground state among collinear orders", "method": {"name": "r²SCAN+rVV10", "program": "dft", "known_error": "On compounds of Ce, Yb and the actinides in our tests, it told rightly whether a magnet has a net moment or is an antiferromagnet in 29 of 41, and gave moments to 30 of 43 that have no magnetic order."}, "notes": ["The moments are spins alone, and a site's is that within a sphere whose radius is about 0.4 of its atom's shortest bond.", "The values with spin–orbit coupling rest on a further run, with no atom moved and the spins started along c. All the others leave it out. A small change in an actinide's spin doesn't show that the coupling matters little.", "A partly filled 5f shell has several states in r²SCAN, and a calculation can end in one that is up to 0.1 eV per atom above the lowest, with another gap and another ranking of the magnetic orders.", "The moments on plutonium are the spins alone, without the orbital moment, which opposes the spin and is usually as large or larger. The real moments on plutonium, and their order, may be quite different, or they may vanish. With five 5f electrons plutonium's real moment is about 1 μB at most, and with six it is zero, so a larger spin here doesn't mean a larger real moment.", "r²SCAN puts the filled 5f levels of plutonium too high and the empty ones too low, so the real gap may be much wider than r²SCAN's, as it was by 1.5 to 2 eV in our tests of three dioxides.", "With spin–orbit coupling a gap in r²SCAN+rVV10 is usually too narrow, so it needn't be nearer the real one than the gap without."], "caution": "Some of these results are doubtful; see the notes after them.", "values": {"magnetic_order": "ferromagnetic", "kind_of_order_is_decided_in_this_method": false, "net_moment_μB_per_formula_unit": 5.0, "magnetisation_T": 0.24, "site_moments_μB": {"Pu": 4.7}, "with_spin_orbit": {"sizes_of_spin_moments_μB": {"Pu": 4.54}, "net_spin_moment_μB_per_formula_unit": 4.85}, "without_it_on_the_same_k_points": {"sizes_of_spin_moments_μB": {"Pu": 4.7}, "net_spin_moment_μB_per_formula_unit": 5.0}, "list_of_orders_from_another_structure_or_filling": [{"order": "parallel spins", "energy_meV_per_magnetic_atom": 0}, {"order": "spins opposed in all of the Pu–Pu pairs at 6.75 Å and none at 7.29 Å", "energy_meV_per_magnetic_atom": 0.1}, {"order": "spins opposed in none of the Pu–Pu pairs at 6.75 Å and all at 7.29 Å", "energy_meV_per_magnetic_atom": 0.1}, {"order": "spins opposed in half of the Pu–Pu pairs at 6.75 Å and none at 7.29 Å", "energy_meV_per_magnetic_atom": 0.1}]}, "structure": {"cell": {"a": 6.773, "c": 12.339}, "sites": [["Li", "2c", "1/3", "2/3", 0.25], ["Pb", "2b", 0, 0, 0], ["Pu", "2d", "2/3", "1/3", 0.25], ["Cl", "12i", 0.0179, 0.363, 0.1304]], "relaxed_in": "r²SCAN+rVV10", "starting_structure": "a calculated one from the Alexandria database"}, "ground_state": {"method": "r²SCAN+rVV10", "program": "dft", "energy_above_hull_meV_per_atom": 59}, "notes_on_the_results": {"notes": ["By their coarse meshes of k-points, the list's energies can be several meV off.", "The runs in the list of orders had another structure, spin state or filling of the orbitals than the ground state, so their energies don't measure the coupling of its spins.", "The lowest orders that were compared lie within 1 meV per magnetic atom of each other, so in this method the crystal would order only below about 10 K, if at all, unless other pairs of spins couple more strongly.", "The magnetic order is undecided, since the lowest states are too close to rank with confidence. One of them has opposed spins and no net moment, and the values are for another.", "This is the lowest state found from 14 collinear starts. The list's distances and energies, per Pu, are from rougher runs with fewer k-points, on one structure close to the final one. With the two compared states relaxed and with the full k-points, the best other state (spins opposed in half of the pairs at 6.75 Å and all at 7.29 Å) lies 0.2 meV per Pu higher. The list leaves out further states, from +0.2 up.", "Parallel spins gain 283 meV per Pu on leaving the crystal's symmetry, under which the electrons share a degenerate level's orbitals equally. That comes from filling some of those orbitals rather than others, together with the distortion, and mostly from the filling if the atoms hardly move.", "Spin–orbit coupling, which the search of orders leaves out, splits an f shell's levels by itself, so the real crystal may gain nothing by distorting.", "A distortion to a lower symmetry strains the crystal by up to 0.6% and shifts atoms by up to 0.01 Å, which is averaged out in the structure that is given. Before that averaging, Pu has 6 Cl (4 at 2.71 and 2 at 2.74 Å)."]}}